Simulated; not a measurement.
{"formula": "YIrSi", "space_group": "Pnma", "property": "surface energy and work function", "of": {"face": "(1 0 1)", "termination": "Y2Si, with Ir at 0.45 Å beneath it as cut"}, "method": {"name": "r²SCAN on a slab", "program": "our DFT code", "known_error": "In our r²SCAN tests, work functions were 0.2 eV too low on average and up to 0.7 (37 faces of 16 crystals), and five elements' mean surface energies within 21% of measurement; compounds' are untested."}, "notes": ["The surface stress is rough: in our test on one face of a metal, it went from 0.8 to 1.9 N/m with the mesh and the thickness.", "The cut breaks 14.1 Y–Ir (3.03 to 3.28 Å), 14.1 Y–Si (3.01 Å), 14.1 Y–Y (3.50 to 3.55 Å) and 4.7 Ir–Si (2.61 Å) bonds per nm², for the two new faces together.", "The slab is bare and stoichiometric. A learned potential (PET-OMat) chose its cut and starting positions, from which r²SCAN relaxed it. A reconstruction may have been missed, and no other thickness was tried.", "The values leave out spin–orbit coupling."], "structure": {"cell": {"a": 6.852, "b": 4.222, "c": 7.428}, "sites": [["Y", "4c", 0.0014, 0.25, 0.1877], ["Ir", "4c", 0.1559, 0.25, 0.5665], ["Si", "4c", 0.3002, 0.25, 0.8912]], "relaxed_in": "r²SCAN", "starting_structure": "a calculated one from the Materials Project", "slab": {"atoms": 36, "thickness_A": 15.1, "surface_cell": {"a": 4.22, "b": 10.11, "gamma": 90.0}}}, "values": {"surface_energy_J_per_m2": 1.31, "work_function_eV": 2.88, "tensile_surface_stress_averaged_over_directions_N_per_m": 1.4, "outer_atoms_move_out_from_slab_middle_A": {"Si": -0.13, "Y": 0.01}}, "ground_state": {"method": "r²SCAN", "program": "our DFT code", "energy_above_hull_meV_per_atom": 0, "magnetic_order": "none"}, "notes_on_the_results": {"notes": ["The remaining notes are on the crystal's structure and ground state.", "An estimate puts this formula's other structure higher. It rests on a stored DFT result in ABINIT's r²SCAN, shifted by a fit to the scale of our DFT code's r²SCAN. Only the shift depends on a structure that a learned potential relaxed."]}, "run_times": {"this_property": ["The learned potential PET-OMat, first guess at the structure, which DFT may not use (12 atoms): 7 s on 4 vCPUs (Intel Xeon).", "The learned potential PET-OMat, screening and relaxations of candidate slabs, 3 runs (at most 112 atoms): from 65 s (1 face) to 2.9 min (14 faces) on 16 vCPUs (AMD EPYC), summing to 5.1 min.", "Our DFT code, r²SCAN relaxation in a fixed cell, 4 runs (cell with vacuum): from 33 s (36 atoms, 36 k-points, 5 steps) to 1.9 min (48 atoms, 27 k-points, 7 steps) on 16 vCPUs, summing to 4.6 min.", "Our DFT code, r²SCAN single point (36 atoms, 78 k-points, cell with vacuum): 4 s on one H100 GPU.", "Our DFT code, r²SCAN single point (12 atoms, 1,014 k-points): 93 s on 4 vCPUs (Intel Xeon 6975P-C).", "Our DFT code, r²SCAN single point, 6 runs: from 20 s (24 atoms, 104 k-points, cell with vacuum) to 82 s (48 atoms, 52 k-points, cell with vacuum) on 16 vCPUs, summing to 4.6 min.", "Together these used 3.9 vCPU-hours and 4 s of an H100.", "These runs were for 4 cuts of its faces together."]}}